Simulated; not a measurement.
{"formula": "BaSrPd2", "space_group": "Amm2", "property": "plasma frequency and Fermi velocity", "method": {"name": "r²SCAN", "program": "The DFT code and BoltzTraP2 26.3.1", "known_error": "In our tests on 28 metals, its plasma frequencies missed the measured ones by 13% in the median and were mostly too high, most of all in the magnets Fe and FeSn, at 1.7 and 2.6 times the measured."}, "notes": ["BoltzTraP2 interpolated the bands from 15532 irreducible k-points. The sums over the Fermi surface are at 300 K, without spin–orbit coupling. The plasma frequency is Drude's, unscreened. All electrons are taken to have one mean free path λ, which isn't calculated. Correlations that make electrons heavier are left out."], "caution": "Some of these results are doubtful; see the notes after them.", "structure": {"cell": {"a": 4.592, "b": 4.332, "c": 11.619}, "sites": [["Ba", "2a", 0, 0, 0], ["Sr", "2b", 0.5, 0, 0.276], ["Pd", "2a", 0, 0, 0.7133], ["Pd", "2b", 0.5, 0, 0.5736]], "relaxed_in": "r²SCAN", "starting_structure": "a calculated one from the Alexandria database"}, "values": {"plasma_frequency_eV": 1.47, "rms_fermi_velocity_1e5_m_per_s": 4.3, "resistivity_times_mean_free_path_1e-16_ohm_m2": 108, "lowest_plasma_frequency_eV": 1.04, "highest_plasma_frequency_eV": 1.96, "resistivity_times_mean_free_path_along_best_axis_1e-16_ohm_m2": 61.7, "resistivity_times_mean_free_path_along_worst_axis_1e-16_ohm_m2": 191}, "ground_state": {"method": "r²SCAN", "program": "dft", "energy_above_hull_meV_per_atom": 12, "magnetic_order": "none"}, "notes_on_the_results": {"notes": ["The plasma frequency is 1.96 eV along a, 1.24 along c and 1.04 along b, with a root mean square of 1.47. On their own k-mesh, these sums have 0.13 states per eV and atom at the Fermi level.", "The resistivity times λ is 61.7 × 10⁻¹⁶ Ω m² along a, 158 along c and 191 along b, with a harmonic mean of 108.", "In this method it has few carriers, whose number rests on a slight overlap of the bands, so these figures are only rough."]}, "run_times": {"this_property": ["r²SCAN single point with band energies, 7 runs (4 atoms, 420 k-points): from 16 s (bands at 132 k-points) to 30 s (bands at 320 k-points) on 4 vCPUs (AMD EPYC), summing to 2.8 min.", "r²SCAN single point with band energies, 12 runs (4 atoms, 420 k-points): from 12 s (bands at 770 k-points) to 27 s (bands at 2,218 k-points) on 16 vCPUs (AMD EPYC), summing to 4.4 min.", "BoltzTraP2, band interpolation and Boltzmann transport, 4 runs (4 atoms): from 4 s (2 bands, 318 irreducible k-points) to 21 s (3 bands, 2,020 irreducible k-points) on 4 vCPUs (AMD EPYC), summing to 35 s.", "BoltzTraP2, band interpolation and Boltzmann transport, 2 runs (4 atoms, 3 bands): 1.7 min (5,630 irreducible k-points) and 23 min (15,532 irreducible k-points) on 32 vCPUs.", "Together these used 15 vCPU-hours."]}}